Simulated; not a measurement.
{"series": "Knocking Hf, kicked with one shared ligand, off bare monoclinic HfO₂(-111), along the normal, after a modification (O replaced by 2 Br)", "what_changes": "the coverage, and with it the site", "about": "These values are gathered from the members' own records, and the series may have further members that aren't given here. A pair of members is compared in the methods that have both. The methods disagree on it if two put it in opposite orders, each by more than any stated margin, and it's otherwise too close to tell if one is within that margin. Signs are counted likewise. A percentage is null where the mean size is within the margin. Agreement between methods doesn't show that they're right.", "quantities": [{"quantity": "the least kick that takes it off, in eV", "methods_and_checks": ["Molecular dynamics in r²SCAN in VASP, on few k-points, with each threshold found to within 3%. Where surfaces are compared, each has one site, chosen for its few bonds to the host, and beside a foreign atom if any is. It needn't be the easiest site. A group's atoms all get the same velocity, and the threshold for a recoil of just one of them could be quite different. A sample was searched again in other functionals. Three thresholds in r²SCAN were checked against electron-beam damage. A threshold's largest part is the energy to free an atom, which was checked by 24 elements' cohesive energies, without zero-point or spin–orbit terms. In r²SCAN those are a mean of 0.36 eV (6%) off, and the differences between elements 0.51 eV (25%), of which 94% have the right sign. The three thresholds meet the marks that were set beforehand, and those differences miss theirs, of 20%. Neither check has a surface of this sort, so it's unchecked."], "members": [{"member": "1 in the cell, or 0.8 per nm²: HfBr from atom 96, with 7 bonds to Br, Hf and O", "note": "HfBr₂O leaves. Its own record lists doubts.", "r²SCAN": 20.4}, {"member": "4 in the cell, or 3.1 per nm²: HfBr from atom 97, with 6 bonds to Br, Hf and O", "note": "HfBrO₂ leaves. It probably has to squeeze past another atom. Its own record lists doubts.", "r²SCAN": 26.4}]}, {"quantity": "the frozen removal energy, in eV", "methods_and_checks": ["In VASP, on few k-points. The energy to take the kicked atoms far away with every atom frozen, theirs and the slab's, as single points on the r²SCAN structure. The slab and the free atoms are each neutral, and each the lowest that a few starting spins led to. The other methods start from r²SCAN's electronic states, and only rVV10 has long-range dispersion. Nothing relaxes, so it's more than a desorption energy. It can't be measured."], "members": [{"member": "1 in the cell, or 0.8 per nm²: HfBr from atom 96, with 7 bonds to Br, Hf and O", "note": "Its own record lists doubts.", "r²SCAN": 21.14, "r²SCAN+rVV10": 21.64, "PBEsol": 20.79, "RPBE": 18.38, "HSE06": 21.23}, {"member": "4 in the cell, or 3.1 per nm²: HfBr from atom 97, with 6 bonds to Br, Hf and O", "note": "Its own record lists doubts.", "r²SCAN": 19.39, "r²SCAN+rVV10": 19.91, "PBEsol": 19.12, "RPBE": 16.61, "HSE06": 19.34}], "agreement": {"margin": 0.1, "all methods": {"on_each_member's_sign": {"agree": 2, "disagree": 0}, "on_each_pair's_order": {"agree": 1, "disagree": 0}}, "r²SCAN+rVV10 against r²SCAN": {"on_each_member's_sign": {"agree": 2, "disagree": 0}, "on_each_pair's_order": {"agree": 1, "disagree": 0}, "mean_difference": 0.51, "mean_absolute_difference_as_percent_of_the_mean_size": 2.5, "mean_absolute_difference_in_changes_between_members_as_percent_of_their_mean_size": 1.1}, "PBEsol against r²SCAN": {"on_each_member's_sign": {"agree": 2, "disagree": 0}, "on_each_pair's_order": {"agree": 1, "disagree": 0}, "mean_difference": -0.31, "mean_absolute_difference_as_percent_of_the_mean_size": 1.5, "mean_absolute_difference_in_changes_between_members_as_percent_of_their_mean_size": 4.6}, "RPBE against r²SCAN": {"on_each_member's_sign": {"agree": 2, "disagree": 0}, "on_each_pair's_order": {"agree": 1, "disagree": 0}, "mean_difference": -2.77, "mean_absolute_difference_as_percent_of_the_mean_size": 13.7, "mean_absolute_difference_in_changes_between_members_as_percent_of_their_mean_size": 1.1}, "HSE06 against r²SCAN": {"on_each_member's_sign": {"agree": 2, "disagree": 0}, "on_each_pair's_order": {"agree": 1, "disagree": 0}, "mean_difference": 0.02, "mean_absolute_difference_as_percent_of_the_mean_size": 0.3, "mean_absolute_difference_in_changes_between_members_as_percent_of_their_mean_size": 8.0}}}]}